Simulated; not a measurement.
{"formula": "Cs2CrCl5·4H2O", "space_group": "C2/c", "property": "electric field gradients and quadrupole couplings", "method": {"name": "r²SCAN+U (U = 1 eV on Cr)", "program": "dft", "known_error": "In our tests on 74 crystals, none a known magnet or with a U, 83 quadrupole couplings lay typically 10% from the measured ones, but small ones can be far off, and in four salts with nearly degenerate d orbitals Fe's Mössbauer splittings were mostly 1.6 to 3 times too large."}, "notes": ["The gradients are for atoms at rest. Vzz is the tensor's principal value of largest size. A coupling is the size of eQVzz/h, for the isotope's tabulated quadrupole moment Q (Stone, IAEA, INDC(NDS)-0833, 2021). A site's number counts its element's sites in the structure's order.", "The gradients are those of the magnetic state, whose order, uneven filling of the orbitals or slight distortion can give a site a gradient or an asymmetry that the structure's symmetry forbids. Where it makes a site's atoms differ, the largest is given. An NQR line leaves out the hyperfine field of that order, which would split it.", "Our tests had no ²H. Where water or a CH₃, NH₃ or NH₄ group turns, a measured coupling is an average, and can be far smaller.", "The remaining notes are on the crystal's structure and ground state.", "In our tests on five chlorides and bromides, the gap in r²SCAN with a U was up to 1.5 eV too narrow.", "r²SCAN+U can choose the wrong magnetic order, or give one to a crystal that really has none."], "caution": "Some of these results are doubtful; see the notes after them.", "structure": {"cell": {"a": 19.387, "b": 6.084, "c": 14.067, "beta": 118.74}, "sites": [["Cs", "8f", 0.2019, 0.4889, 0.3276], ["Cr", "4a", 0, 0, 0], ["O", "8f", 0.0643, 0.1521, 0.9423], ["O", "8f", 0.0304, 0.2891, 0.4647], ["H", "8f", 0.0138, 0.3264, 0.389], ["H", "8f", 0.0349, 0.233, 0.874], ["H", "8f", 0.0853, 0.3417, 0.5073], ["H", "8f", 0.1055, 0.2553, 0.9919], ["Cl", "4e", 0, 0.5116, 0.25], ["Cl", "8f", 0.1084, 0.0094, 0.6712], ["Cl", "8f", 0.1909, 0.4909, 0.0697]], "relaxed_in": "r²SCAN+U (U = 1 eV on Cr)", "starting_structure": "a calculated one from the Materials Project"}, "values": {"sites": {"Cs": {"Vzz_1e21_V_per_m2": -1.59, "asymmetry": 0.32, "isotope": "133Cs", "quadrupole_coupling_size_MHz": 0.132, "highest_NQR_line_MHz": 0.028}, "Cr": {"Vzz_1e21_V_per_m2": 1.12, "asymmetry": 0.88, "isotope": "53Cr", "quadrupole_coupling_size_MHz": 4.08, "highest_NQR_line_MHz": 2.29}, "O1": {"Vzz_1e21_V_per_m2": -13.6, "asymmetry": 0.58, "isotope": "17O", "quadrupole_coupling_size_MHz": 8.4, "highest_NQR_line_MHz": 2.38}, "O2": {"Vzz_1e21_V_per_m2": -14.5, "asymmetry": 0.52, "isotope": "17O", "quadrupole_coupling_size_MHz": 8.97, "highest_NQR_line_MHz": 2.57}, "H1": {"Vzz_1e21_V_per_m2": 3.5, "asymmetry": 0.13, "isotope": "2H", "quadrupole_coupling_size_MHz": 0.242, "highest_NQR_line_MHz": 0.19}, "H2": {"Vzz_1e21_V_per_m2": 3.49, "asymmetry": 0.12, "isotope": "2H", "quadrupole_coupling_size_MHz": 0.241, "highest_NQR_line_MHz": 0.188}, "H3": {"Vzz_1e21_V_per_m2": 3.15, "asymmetry": 0.14, "isotope": "2H", "quadrupole_coupling_size_MHz": 0.218, "highest_NQR_line_MHz": 0.171}, "H4": {"Vzz_1e21_V_per_m2": 3.1, "asymmetry": 0.14, "isotope": "2H", "quadrupole_coupling_size_MHz": 0.214, "highest_NQR_line_MHz": 0.168}, "Cl1": {"Vzz_1e21_V_per_m2": -3.91, "asymmetry": 0.41, "Vzz_axis": "at 86° to the line to its nearest atom, an H", "isotope": "35Cl", "quadrupole_coupling_size_MHz": 7.73, "highest_NQR_line_MHz": 3.97}, "Cl2": {"Vzz_1e21_V_per_m2": 11.2, "asymmetry": 0.03, "Vzz_axis": "towards a neighbouring Cr", "isotope": "35Cl", "quadrupole_coupling_size_MHz": 22.2, "highest_NQR_line_MHz": 11.1}, "Cl3": {"Vzz_1e21_V_per_m2": -2.74, "asymmetry": 0.37, "Vzz_axis": "at 88° to the line to its nearest atom, an H", "isotope": "35Cl", "quadrupole_coupling_size_MHz": 5.42, "highest_NQR_line_MHz": 2.77}}}, "ground_state": {"method": "r²SCAN+U", "program": "dft", "energy_above_hull_meV_per_atom": 0, "magnetic_order": "ferromagnetic", "kind_of_order_is_decided_in_this_method": false}, "notes_on_the_results": {"notes": ["By Löwdin's projections, Cl1's p orbital along the axis of Vzz holds 1.89 electrons, and the two across it 1.85 each on average; Cl2's p orbital along the axis of Vzz holds 1.70 electrons, and the two across it 1.90 each on average; Cl3's p orbital along the axis of Vzz holds 1.87 electrons, and the two across it 1.83 each on average. These counts move charge from anions to cations, so they compare only between sites with like neighbours, and to about 0.03 electron. In our tests an imbalance of under 0.2 electron followed the gradient poorly.", "Where the asymmetry is near 1, Vzz's sign and axis say little.", "The remaining notes are on the crystal's structure and ground state.", "The crystal's relaxation moved far from the starting structure.", "The magnetic order is undecided, since the lowest states are too close to rank with confidence.", "The gap depends on the order: in r²SCAN+U and on the same k-points, another state, with opposed spins and no net moment, has a gap that is 0.08 eV wider."]}, "run_times": {"this_property": ["r²SCAN+U single point with electric field gradients (40 atoms, 60 k-points, spin-polarised): 25 s on 16 vCPUs (AMD EPYC).", "r²SCAN+U single point (40 atoms, 60 k-points, spin-polarised): 2.4 min on 16 vCPUs (Intel Xeon).", "Together these used 45 vCPU-minutes."]}}